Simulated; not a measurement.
{"formula": "PrScO3", "space_group": "Pnma", "property": "the electronic and static permittivities, Born charges and optical vibrations at Γ", "method": {"name": "the dielectric response, starting from the crystal as relaxed in PBE", "program": "our DFT code", "run_in": "PBE", "as_run": ["Our DFT code calculated the response to a field and the vibrations at Γ by perturbation theory in PBE, for the relaxed crystal."], "by_quantity": ["birefringence: PBE, of the electrons alone, at long wavelengths; in size", "refractive index: PBE, of the electrons alone, at long wavelengths"], "in_general": "Perturbation theory gives the electronic permittivity and, except in most magnets, the Born charges. Where it can't take the ground state's functional, another stands in. Harmonic vibrations give the ions' part. Against measurements, r²SCAN's electronic permittivity was typically 5% off (HSE06's 2%), at worst 31% high or 66% low, and the top frequency 3%. Across 120 crystals, r²SCAN's static permittivity was typically 4% off below 20, and 21% above. Our DFT code gives the electrons' response and force constants. A repeat uses VASP. Our own scripts take slopes where runs give only forces or Berry phases, impose symmetry and sum rules, find the modes, and apply Gonze and Lee's formulas.", "caveats": ["Our PAW files hold the 4f electrons of Pr in the core, as those of a trivalent ion, so its 4f moments and levels are left out unless a method treats that shell by name."]}, "notes": ["Our DFT code calculated the response to a field and the vibrations at Γ by perturbation theory in PBE, for the relaxed crystal."], "values": {"electronic_permittivity": 4.93, "static_permittivity": 27.6, "refractive_index": 2.22, "birefringence": 0.06, "lowest_optical_vibration_at_Γ_in_cm⁻¹": 88, "highest_vibration_at_Γ_without_the_longitudinal_shift_in_cm⁻¹": 638, "highest_vibration_at_Γ_with_the_longitudinal_shift_in_cm⁻¹": 638}, "structure": {"cell": {"a": 5.848, "b": 8.112, "c": 5.644}, "sites": [["Pr", "4c", 0.0539, 0.25, 0.4848], ["Sc", "4a", 0, 0, 0], ["O", "4c", 0.462, 0.25, 0.6052], ["O", "8d", 0.2022, 0.5561, 0.7017]], "relaxed_in": "PBE", "starting_structure": "a measured one from the Crystallography Open Database"}, "notes_on_the_results": {"notes": ["Electronic permittivity ε∞, with the ions held: 4.97 along a, 4.78 along b and 5.04 along c, with a mean of 4.93. Well below the gap and above the vibrations, the mean gives a refractive index of 2.220, and the birefringence is 0.060.", "Born charges in e, as means over directions: Pr +4.01 (principal values +3.69, +3.96 and +4.38), Sc +4.05, O1 −2.70 (principal values −3.20, −2.90 and −2.01), O2 −2.68 (principal values −3.36, −2.48 and −2.19).", "Static permittivity, with the ions free and the cell held: 25.5 along a, 27.6 along b and 29.6 along c, with a mean of 27.6. Of the 22.7 that the ions add to the mean, 4.14 comes from the vibration at 161 cm⁻¹ (kinetic energy 55% O, 31% Pr and 15% Sc), 3.85 from that at 143 cm⁻¹ (64% O, 23% Pr and 13% Sc) and 2.46 from that at 184 cm⁻¹ (40% O, 36% Pr and 24% Sc). The lowest vibration that adds 0.1 or more is at 101 cm⁻¹ (82% Pr and 14% Sc), and adds 0.18. The polar vibrations' mean frequency, weighted by what each adds and taken over inverse squares, is 196 cm⁻¹.", "Optical vibrations at Γ, without the longitudinal shift, run from 88 to 638 cm⁻¹, and number 57. The lowest one's kinetic energy is 83% Pr and 12% O, and the highest one's 100% O. With the field that a long polar wave brings, the polar vibrations reach 624 cm⁻¹ at most, so the highest frequency is still the 638 of one that isn't polar."]}, "run_times": {"this_calculation": ["Our DFT code, PBE DFPT Γ-point phonons, permittivity and Born charges with their ground state (20 atoms, 36 k-points, 144-point k-mesh for the field's response in a reduced basis): 85 s on 16 vCPUs (AMD EPYC)."]}}